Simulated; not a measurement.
{"fragment": "Ti(C6H6)2", "formula": "TiC12H12", "covered_by": "Cl*, 16 in the cell, or 8.8 a nm²", "abbreviations": {"C6H6": "benzene, C6H6"}, "face": "C54-TiSi₂(111)", "about": "Part of a network of reactions for the thermal atomic layer deposition of TiSi2 on itself. The slab was cut from the crystal at rev-vdW-DF2's lattice (a = 4.805, b = 8.267, c = 8.541 Å), and is 6.9 Å thick, with its lowest 42% of atoms held and Si outermost. In rev-vdW-DF2 it had the lowest surface energy of 26 endings of 9 low-index faces that aren't polar, each in its smallest cell, at chemical potentials midway between those of the film's equilibria with its two neighbouring solids. In rev-vdW-DF2's tests of this slab with Cl, CO and an adatom, a finer k-mesh than the energies' moved an energy of adsorption by up to 0.01 eV (1.1%), a wider cell (where the site was the same) by 0.006 eV (0.5%), and more held layers by 0.04 eV (3.5%), where the percentages are of those energies' mean size. The film is taken to be this form of the crystal, though it may grow in another, or be amorphous.", "method": "Plane-wave PAW DFT in our DFT code. rev-vdW-DF2 made the structures and vibrations, from starts that learned potentials proposed, and r²SCAN+rVV10, optB88-vdW and RPBE are single points on those structures. optB88-vdW is close kin to rev-vdW-DF2, so their agreement shows little. RPBE has no dispersion, so it binds large fragments too weakly, to the slab and to each other. A star marks what is adsorbed. Energies are electronic, with no zero-point energy unless they say so. PET-MAD ran with D3 dispersion. The slab is Ti32Si64, with its lowest 40 atoms held, in a cell of 1.82 nm² by 27.5 Å, with a dipole correction. Its k-mesh is 2×2 shifted for structures and 2×2 shifted for energies, which are extrapolated from a Gaussian smearing of 0.2 eV. Each energy had a search for lower electronic states. rev-vdW-DF2's also tested for a magnet, and the other methods have spin only where it found one. In a bond or a structure the slab's atoms are marked (s) and the layer's (l), and z is from the slab's highest atom under the layer alone. Atoms count as bonded within 1.22 times the sum of their covalent radii plus 0.1 Å, and hollows of different stacking aren't told apart. Wavenumbers are with the slab held still, so by the reduced mass the stretch of a bond to one of its atoms is too low, by up to about half where that atom is much the lighter. The layer is held still too, so the stretch of a heavy atom's bond to one of its light atoms can be several times too low. The layer's copies are spectators, and whatever the equation names is added to them. Every structure has that same count, which stay whole on the slab but are arranged anew, and its energy is taken against the layer alone, as its own search arranged it, which needn't be the lowest way. What is added can squeeze the spectators into the rest of a small cell, which can cost more than on a wide face at this coverage. Only a metal atom that is added, bare or in a complex, may bond to spectators, and not if one of its ligands is their like. Any other bond to one counts as another species, and so as another step. Whether such a layer would form, or last at a process's temperature, isn't tested here.", "the_layer_alone_in_rev-vdW-DF2": {"copies_by_their_bonds": {"Cl to 1 Si": 6, "Cl to 1 Si and 1 Ti": 6, "Cl to 2 Ti": 2, "Cl to 1 Si and 2 Ti": 2}, "it_rebuilds_the_face": "It moves atoms of the slab by up to about 1.2 Å."}, "known_errors": ["Against 9 binding energies of H, O and small molecules on Ru, Rh and Ir, derived from measurements, the mean absolute error was 0.33 eV (29% of the mean size) in rev-vdW-DF2, 0.49 (43%) in r²SCAN+rVV10, 0.33 (29%) in optB88-vdW and 0.29 (25%) in RPBE. In rev-vdW-DF2, all of them were too strong. RPBE's error is mostly that of NH₃ and two alkanes, which it binds too weakly or not at all. In rev-vdW-DF2, 7 differences between them of over 0.2 eV (0.61 on average) were 25% off, and 100% had the right sign. So rev-vdW-DF2 missed our pass mark (0.2 eV and 25%, with differences under 50% off and 85% right in sign). Trends between faces are barely tested. No measured case had a halogen, a precursor or a large ligand, or was on Mo or a compound.", "In all 26 whole reactions that were checked against tabulated enthalpies (of metal halides, carbonyls and RuO₄), all four methods put the way from the gaseous precursor to the film too far uphill, by a mean 1.6 to 1.9 eV a molecule (47% to 57% of the mean size). Their spread doesn't show this error, and how it's shared among the steps is unknown.", "That check is of clean faces. Among spectators only two values were checked, water's binding among O on Ru and CO's barrier to burning among O on Rh (with 0.44 of a layer, against the measured 0.5), and the mean absolute error was 0.18 eV (20% of the mean size) in rev-vdW-DF2, 0.33 (37%) in r²SCAN+rVV10, 0.18 (21%) in optB88-vdW and 0.27 (30%) in RPBE. These are too few for a pass.", "A lower arrangement may exist. A fragment that is no step's reactant has seldom had such a start.", "Of 161 random states and tops on covered faces, a search twice as long from another seed found one lower by over 0.1 eV for 29 (18%), by 1.12 eV at most, and only a higher one for 25. It found one for 1 of the 2 that had none.", "In 14 random cases with no spin in the narrower cells, VASP's r²SCAN+rVV10 gave the saddles' heights over their two ends within 0.008 eV of this program's on average (1.0% of their mean size), and 0.04 eV at worst."], "search": "The learned potential PET-MAD relaxed 112 starts, and then 64 changes to the lowest. The starts brought the free molecule down onto the layer or into a hole in it, or took its poses from the clean face, so a lower form may lie behind a barrier. Some were set aside, as one of the slab's atoms left its site (21 starts); a spectator rose out of contact with the slab (3 starts). Another learned potential relaxed the lowest again. DFT relaxed 3 of the proposed structures.", "reaction": "Ti(C6H6)2(g) → Ti(C6H6)2*", "its_energy_eV": {"covered": {"rev-vdW-DF2": -1.32, "r²SCAN+rVV10": -1.44, "optB88-vdW": -1.69, "RPBE": -0.13, "range": "1.56 eV, 136% of their mean size (0.37 eV without RPBE)", "signs": "agree"}, "clean": {"rev-vdW-DF2": -1.06, "r²SCAN+rVV10": -1.16, "optB88-vdW": -1.16, "RPBE": 0.24}}, "rise_from_the_clean_face_eV": {"rev-vdW-DF2": -0.27, "r²SCAN+rVV10": -0.28, "optB88-vdW": -0.53, "RPBE": -0.37, "range": "0.26 eV, 72% of their mean size (0.26 eV without RPBE)", "signs": "agree"}, "in_rev-vdW-DF2": {"bonded": "it lies clear of the slab; Ti to a spectator's Cl", "bonded_on_the_clean_face": "Ti to 1 Si", "bonds_to_the_slab_Å": "none, and the nearest contact is 3.65 Å", "own_bonds_Å": {"Ti1–C2": 2.36, "Ti1–C4": 2.44, "C2–C4": 1.43, "Ti1–C6": 2.41, "C4–C6": 1.39, "Ti1–C8": 2.29, "C6–C8": 1.42, "Ti1–C10": 2.35, "C8–C10": 1.42, "Ti1–C12": 2.37, "C2–C12": 1.41, "C10–C12": 1.41, "Ti1–C14": 2.37, "Ti1–C16": 2.35, "C14–C16": 1.41, "Ti1–C18": 2.29, "C16–C18": 1.43, "Ti1–C20": 2.41, "C18–C20": 1.42, "Ti1–C22": 2.45, "C20–C22": 1.39, "Ti1–C24": 2.38, "C14–C24": 1.41, "C22–C24": 1.43}, "bader_charge_e": 0.95, "bader_charges_e": {"Ti1": 1.46, "C2": -0.13, "C4": -0.08, "C6": -0.1, "C8": -0.14, "C10": -0.11, "C12": -0.1, "C14": -0.1, "C16": -0.11, "C18": -0.14, "C20": -0.1, "C22": -0.08, "C24": -0.12}, "work_function_eV": {"the_layer_alone": 5.46, "with_it": 3.86}, "moment_of_the_cell_μB": 0.97, "wavenumbers_cm-1": "43 56 65 77 78 85 118 126 193 215 246 262 304 330 337 364 382 400 422 581 585 595 600 619 630 731 745 810 814 839 850 877 879 924 927 948 954 964 967 991 992 1000 1008 1016 1019 1116 1122 1131 1138 1145 1148 1317 1320 1356 1358 1426 1428 1432 1438 1450 1460 1503 1509 3096 3100 3110 3112 3113 3116 3121 3126 3128 3128 3130 3131", "to_the_nearest_spectators_Å": ["Ti1–Cl(l) 2.61", "H7–Cl(l) 2.69", "H7–Cl(l) 2.74"], "structure_Å": "Ti1 0.00 0.00 4.31; C2 -0.96 2.14 4.61; H3 -0.46 3.09 4.45; C4 -1.73 1.55 3.56; H5 -1.79 2.06 2.60; C6 -2.32 0.29 3.71; H7 -2.86 -0.17 2.88; C8 -2.17 -0.42 4.93; H9 -2.64 -1.39 5.06; C10 -1.57 0.25 6.04; H11 -1.55 -0.23 7.02; C12 -0.95 1.50 5.87; H13 -0.43 1.97 6.71; C14 1.75 -0.34 5.87; H15 2.03 0.33 6.68; C16 0.78 -1.33 6.08; H17 0.32 -1.44 7.06; C18 0.34 -2.16 5.00; H19 -0.42 -2.92 5.16; C20 1.05 -2.11 3.77; H21 0.79 -2.80 2.97; C22 2.04 -1.14 3.58; H23 2.54 -1.06 2.62; C24 2.35 -0.19 4.60; H25 3.08 0.59 4.41; Cl(l) 0.87 1.17 2.14; Cl(l) -4.24 -2.33 2.06; Cl(l) -3.32 0.73 0.34"}, "notes": ["Ti(C6H6)2* is bound differently on the clean face (Ti to 1 Si), so the two faces' values are of unlike states."], "doubts": ["Some of these results are doubtful; see the notes after them."], "notes_on_the_results": {"doubts": ["Ti(C6H6)2*, with the layer, moves an atom of the slab by about 1.33 Å, so it doesn't simply lie on the face as that was cut.", "In rev-vdW-DF2 2 of 3 starts of Ti(C6H6)2* didn't stay as they were. The lowest of those moved an atom of the surface by 1.9 Å, 0.05 eV below the given state, which may be short-lived."]}, "run_times": ["a search for a fragment's layers with the learned potential PET-MAD (128 atoms): 3,250 s on 16 vCPUs (AMD EPYC).", "anneals by molecular dynamics, and relaxations with a learned potential, and not DFT (112 atoms): 88 s on one shared H100.", "relaxations with a learned potential, and not DFT, 2 runs (112 to 137 atoms): 1 to 3 s each on one shared H100.", "rev-vdW-DF2 relaxation of a slab in our DFT code, 7 runs (112 to 137 atoms): 82 to 7,316 s each on 16 vCPUs (AMD EPYC, Intel Xeon).", "rev-vdW-DF2 single point on a slab in our DFT code, with a search for lower electronic states, 4 runs (112 to 137 atoms): 35 to 310 s each on 16 vCPUs (AMD EPYC, Intel Xeon).", "a search for a fragment's poses with the learned potential PET-MAD (121 atoms): 1,454 s on 16 vCPUs (AMD EPYC).", "a search for a fragment's poses among spectators with the learned potential PET-MAD (137 atoms): 1,527 s on 16 vCPUs (AMD EPYC).", "r²SCAN+rVV10 single point on a slab in our DFT code, with a search for lower electronic states, 2 runs (112 to 137 atoms): 102 to 234 s each on 16 vCPUs (AMD EPYC).", "optB88-vdW single point on a slab in our DFT code, with a search for lower electronic states, 2 runs (112 to 137 atoms): 84 to 456 s each on 16 vCPUs (Intel Xeon).", "RPBE single point on a slab in our DFT code, with a search for lower electronic states, 2 runs (112 to 137 atoms): 30 to 674 s each on 16 vCPUs (AMD EPYC, Intel Xeon).", "rev-vdW-DF2 force constants of an adsorbate by finite differences in our DFT code, 5 runs (137 atoms): 1,268 to 4,307 s each on 16 vCPUs (AMD EPYC, Intel Xeon)."]}